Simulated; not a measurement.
{"formula": "CdBe2Se3", "space_group": "Fdd2", "property": "point defect", "of": {"defect": "interstitial Be"}, "method": {"name": "r²SCAN supercell at one k-point, searched from several starting structures in PBEsol, corrected for its size, and set against HSE06's band edges", "program": "VASP 6.6.1, with our DFT code for the band edges and the permittivity, and pydefect 0.10.1 for the correction"}, "notes": ["Charges from +2 to −4 were calculated, in a supercell of 72 atoms whose images lie 10.8 Å apart. There, at one mean-value k-point, away from Γ, VASP relaxed 20 defect structures with PBEsol, and then, with r²SCAN, the best at each charge that the defect held. A relaxation stops, often at its first step in the second functional, once it is predicted to gain under 4 meV more in the first or 8 meV in the second, and that gain is counted. One that runs out of steps may have up to 50 meV left. The size correction (after Kumagai and Oba) uses a static permittivity of 8.8 to 9.3 by axis.", "The remaining notes are on the crystal's structure and ground state.", "The gap in r²SCAN is typically 20 to 30% too narrow, by our tests."], "structure": {"cell": {"a": 7.817, "b": 23.376, "c": 10.769}, "sites": [["Cd", "16b", 0.0056, 0.172, 0], ["Be", "8a", 0, 0, 0.0007], ["Be", "8a", 0, 0, 0.4989], ["Be", "16b", 0.0016, 0.1649, 0.4972], ["Se", "16b", 0.0033, 0.2635, 0.1389], ["Se", "16b", 0.0268, 0.4243, 0.6218], ["Se", "16b", 0.0283, 0.082, 0.6102]], "relaxed_in": "r²SCAN", "starting_structure": "a calculated one from the Alexandria database"}, "values": {"host_band_gap_eV": 3.34, "stable_charges": [2, 1, 0, -1, -2], "transition_levels": [{"charges": "+2/+1", "above_valence_band_eV": 2.39, "below_conduction_band_eV": 0.95}, {"charges": "+1/0", "above_valence_band_eV": 2.45, "below_conduction_band_eV": 0.89}, {"charges": "0/-1", "above_valence_band_eV": 2.56, "below_conduction_band_eV": 0.78}, {"charges": "-1/-2", "above_valence_band_eV": 2.71, "below_conduction_band_eV": 0.64}], "formation_energy_with_fermi_level_at_valence_band_top_eV": {"+2": -0.61, "+1": null, "0": null, "-1": 6.79, "-2": 9.5, "-3": 13.42, "-4": 17.11}, "formation_energy_with_fermi_level_in_mid_gap_eV": 2.74, "growth_for_these_energies": {"favours_the_defect": "most", "chemical_potentials_from_elements_at_0_K_eV": {"Be": -0.35}, "in_equilibrium_with": ["the phases into which the crystal would decompose, in its place", "elemental Cd", "solid BeSe from the Materials Project", "solid CdSe from the Materials Project"]}, "opposite_growth": {"chemical_potentials_from_elements_at_0_K_eV": {"Be": -1.88}, "in_equilibrium_with": ["the phases into which the crystal would decompose, in its place", "elemental Se", "solid BeSe from the Materials Project"], "adds_to_formation_energy_eV": 1.53}, "unpaired_electrons": {"+2": 0, "+1": null, "0": null, "-1": 1, "-2": 0}}, "ground_state": {"method": "r²SCAN", "program": "our DFT code", "energy_above_hull_meV_per_atom": 52, "magnetic_order": "none"}, "notes_on_the_results": {"notes": ["Aligned by the mean electrostatic potential, HSE06's valence-band top lies 0.31 eV below r²SCAN's, and its conduction-band bottom 0.11 eV above r²SCAN's, whose gap is 2.92 eV with the supercell's settings. Unless it is said below, a deep level stays put while those edges move, so its depth changes by that edge's shift.", "At a charge of +2, it has 4 Se at 2.23 to 2.32 Å. At a charge of +1, with one unpaired electron and 83% of the atoms' spin on one Be, one Cd and two Se, it has 3 Se at 2.20 to 2.25 Å, 1 Cd at 2.49 Å and 1 Be at 2.66 Å. At a charge of 0, it has 3 Se at 2.16 to 2.45 Å, 1 Cd at 2.27 Å and 1 Be at 2.56 Å, and one Se atom has moved 0.8 Å off its site. At a charge of −1, with one unpaired electron and 43% of the atoms' spin on one Be and one Cd, it has 2 Se at 2.16 to 2.21 Å, 2 Cd at 2.37 to 2.58 Å and 1 Be at 2.52 Å, and one Se atom has moved 1.0 Å off its site. At a charge of −2, it has 2 Se at 2.23 Å, 1 Be at 2.28 Å and 3 Cd at 2.40 to 2.48 Å, and one Cd atom has moved 1.3 Å towards it.", "These energies put the crystal 52 meV per atom above its competing phases of other formulas, so it is taken as level with them, which narrows the chemical potentials' range or fixes them. From its element at 0 K, whatever else that would form, it costs 0.35 eV less.", "At a charge of −1 or −2 the defect has more electrons than its kind usually holds. The extra electrons may be trapped on the host's atoms beside it, and no run shows whether they would be lower if trapped far away. At charges of −2, −3 and −4, besides the usual starting structures, three of the structures began with this Be in the void that it takes at a charge of 0, and two in other voids that were used for the positive charges. No such starting structure gave a lower state that holds its charge.", "With the Fermi level near enough to the valence-band top its energy is below zero, so it would form until it had pushed the Fermi level back. No growth is in equilibrium with so unstable a crystal. Its own atoms' chemical potentials are on average 0.05 eV higher than those that are used, and one element's may be many times that, which would shift the formation energies, but not the levels.", "The size correction reaches 2.4 eV, so the energy at a charge of −4 is less sure. The charges +1, 0 and −1 are stable by 0.07 eV at most, which is within this method's error, so they may not all be stable. Each charge's spin was chosen at a k-point that splits degenerate levels, and in PBEsol unless another came close there, so a higher one may be the true one. Only its likeliest places were calculated, so a lower one may have been missed. Only the nearest neighbours are listed, so longer bonds may be left out. HSE06 often makes so wide a gap too narrow, by a few tenths of an eV or, in the widest, by over 2 eV, so levels may lie further from one edge or both than is given, and one just inside the true gap may be missed. The edges' error also passes into the formation energies of charged states, and of those with a shallow or localised carrier.", "At some charges this Be may be lower in a void between cations, since the search didn't start it in every void. So the values that this is likeliest to change aren't given, and the others are for the structures that were found."], "on_the_method": {"known_error": "This sort of defect wasn't checked systematically, but donors' levels deeper than 0.1 eV were 0.4 eV from measured ones on average, and anion vacancies' 0.6 eV; formation energies were 0.5 eV off for Schottky and Frenkel pairs, nearly all in halides, and a like calculation of neutral oxygen vacancies was 0.8 eV off."}}, "run_times": {"this_property": ["Our DFT code, r²SCAN single point (24 atoms, 25 k-points): 26 s on 4 vCPUs (AMD EPYC).", "Our DFT code, HSE06 single point with band energies (24 atoms, 25 k-points, bands at 2 k-points): 4.1 min on 16 vCPUs (AMD EPYC).", "Our DFT code, r²SCAN single point with band energies (24 atoms, 48 k-points, bands at 4 k-points): 36 s on 4 vCPUs (AMD EPYC).", "Our DFT code, r²SCAN DFPT Γ-point phonons, permittivity and Born charges with their ground state (24 atoms, 32 k-points, further k-points of its own for the field's response): 3.4 min on 16 vCPUs (AMD EPYC).", "pydefect, finite-size charge corrections, 26 runs: 2 to 3 s each on 4 vCPUs, summing to 57 s.", "Its runs, timed or not, include those on the perfect crystal, and any on an element, but not those behind its hull of competing phases."]}}